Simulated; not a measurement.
{"formula": "CaCo2GeP", "space_group": "I4mm", "property": "electric field gradients and quadrupole couplings", "method": {"name": "r²SCAN", "program": "dft", "known_error": "In our tests on 74 crystals, none a known magnet or with a U, 83 quadrupole couplings lay typically 10% from the measured ones, but small ones can be far off, and in four salts with nearly degenerate d orbitals Fe's Mössbauer splittings were mostly 1.6 to 3 times too large."}, "notes": ["The gradients are for atoms at rest. Vzz is the tensor's principal value of largest size. A coupling is the size of eQVzz/h, for the isotope's tabulated quadrupole moment Q (Stone, IAEA, INDC(NDS)-0833, 2021).", "The gradients are those of the magnetic state, whose order, uneven filling of the orbitals or slight distortion can give a site a gradient or an asymmetry that the structure's symmetry forbids. Where it makes a site's atoms differ, the largest is given. An NQR line leaves out the hyperfine field of that order, which would split it.", "The remaining notes are on the crystal's structure and ground state.", "r²SCAN can give a metal moments that are too large, or that the real one lacks, and can choose the wrong order."], "caution": "Some of these results are doubtful; see the notes after them.", "values": {"sites": {"Ca": {"Vzz_1e21_V_per_m2": -1.25, "asymmetry": 0.22, "isotope": "43Ca", "quadrupole_coupling_size_MHz": 1.23, "highest_NQR_line_MHz": 0.262}, "Co": {"Vzz_1e21_V_per_m2": -2.37, "asymmetry": 0.46, "Vzz_axis": "along c", "isotope": "59Co", "quadrupole_coupling_size_MHz": 24.1, "highest_NQR_line_MHz": 5.05}, "Ge": {"Vzz_1e21_V_per_m2": 9.1, "asymmetry": 0.12, "isotope": "73Ge", "quadrupole_coupling_size_MHz": 43.1, "highest_NQR_line_MHz": 7.18}, "P": {"Vzz_1e21_V_per_m2": 4.76, "asymmetry": 0.06}}}, "structure": {"cell": {"a": 3.881, "c": 9.962}, "sites": [["Ca", "2a", 0, 0, 0], ["Co", "4b", 0, 0.5, 0.2387], ["Ge", "2a", 0, 0, 0.3671], ["P", "2a", 0, 0, 0.6337]], "relaxed_in": "r²SCAN", "starting_structure": "a calculated one from the Open Quantum Materials Database"}, "ground_state": {"method": "r²SCAN", "program": "dft", "energy_above_hull_meV_per_atom": 0, "magnetic_order": "antiferromagnetic", "kind_of_order_is_decided_in_this_method": false}, "notes_on_the_results": {"notes": ["By Löwdin's projections, Co's d orbitals hold 8.00 electrons, and dxy + dx²−y² − (dxz + dyz)/2 − dz² is −0.17, with z along the axis of Vzz. These counts move charge from anions to cations, so they compare only between sites with like neighbours, and to about 0.03 electron. A positive imbalance makes Vzz more positive, but uneven p orbitals, which aren't counted, often outweigh it.", "At Ca, Ge and P, a coarser mesh of k-points may change the gradient by up to a quarter, or by 0.04 × 10²¹ V/m² where it is small.", "The remaining notes are on the crystal's structure and ground state.", "The magnetic order is undecided, since the lowest states are too close to rank with confidence.", "In its magnetic order, a distortion strains the crystal by up to 1.2%, which is averaged out in the structure that is given."]}, "run_times": {"this_property": ["r²SCAN single point with electric field gradients, 2 runs (10 atoms, spin-polarised): 1.7 min (1,344 k-points) and 2.7 min (2,640 k-points) on 16 vCPUs (AMD EPYC).", "r²SCAN single point (10 atoms, 600 k-points, spin-polarised): 77 s on 16 vCPUs (AMD EPYC).", "Together these used 90 vCPU-minutes."]}}